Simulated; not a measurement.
{"formula": "ScZrCS", "space_group": "P6_3mc", "property": "relaxed structure and formation energy", "method": {"name": "r²SCAN", "program": "dft", "known_error": "On compounds other than oxides and halides in our tests, it missed measured formation enthalpies by 0.06 eV per atom and volumes by 1.6% on average. Its competing phases and elements may have used any of our builds. Put on one zero, their energies agreed within 0.13 meV per atom in nine of ten, but about one magnetic run in fifty ended in another state."}, "notes": ["A learned potential took the relaxation's first steps, and DFT finished it. No distortion of lower symmetry was looked for, except any that an order of spins or orbitals brings, so the crystal may be unstable against one.", "The hull is built from a list of measured and predicted phases of these elements, in the same method. Most of those were relaxed by a learned potential and then loosely by DFT, which in a few left the potential's cell as it was.", "In our tests the cohesive energies of 22 transition metals missed by 0.4 eV per atom on average, and a compound carries its elements' errors in proportion.", "The states at the Fermi level are averaged over about 0.1 eV.", "Our list of phases has no other structure of this formula, so none was compared."], "values": {"formation_energy_eV_per_atom": -1.543, "energy_above_hull_meV_per_atom": 33, "cohesive_energy_eV_per_atom": 6.61, "band_gap_eV": 0.0, "states_at_fermi_level_per_eV_per_atom": 0.39, "unenhanced_sommerfeld_coefficient_mJ_per_K2_per_mol_of_atoms": 0.93, "density_g_per_cm3": 4.86, "volume_Å3_per_atom": 15.39, "magnetic_order": "none", "dimensions_of_bonding": 3, "is_polar": true, "nearest_neighbours_Å": {"Zr–C": 2.32, "Sc–C": 2.34, "Sc–S": 2.67}, "neighbours": {"Sc": "3 C at 2.34 Å, 3 S at 2.67 Å, 4 Zr (3 at 3.16 and 1 at 3.58 Å) and 6 Sc at 3.43 Å [ScC₃S₃ octahedron, angles 80 to 94°]", "Zr": "3 C at 2.32 Å, 3 S at 2.67 Å, 4 Sc (3 at 3.16 and 1 at 3.58 Å) and 6 Zr at 3.43 Å [ZrC₃S₃ octahedron, angles 80 to 95°]", "C": "3 Zr at 2.32 Å and 3 Sc at 2.34 Å", "S": "3 Sc at 2.67 Å and 3 Zr at 2.67 Å"}, "lowest_mixture_of_other_formulas": [{"formula": "Sc3CS2", "space_group": "C2/m", "share_of_atoms": 0.5, "formation_energy_eV_per_atom": -1.777, "structure_is_by_analogy": true}, {"formula": "Zr3C2S", "space_group": "P6_3/mmc", "share_of_atoms": 0.5, "formation_energy_eV_per_atom": -1.376, "structure_is_from": "OQMD"}], "energy_above_that_mixture_meV_per_atom": 33}, "structure": {"cell": {"a": 3.432, "c": 12.069}, "sites": [["Sc", "2b", "1/3", "2/3", 0], ["Zr", "2b", "1/3", "2/3", 0.2964], ["C", "2a", 0, 0, 0.3965], ["S", "2b", "1/3", "2/3", 0.6477]], "relaxed_in": "r²SCAN", "before_relaxation": {"source": "a calculated one from the Open Quantum Materials Database", "space_group": "P6_3mc", "cell": {"a": 3.434, "c": 12.111}, "sites": [["Sc", "2b", "1/3", "2/3", 0], ["Zr", "2b", "1/3", "2/3", 0.2961], ["C", "2a", 0, 0, 0.3975], ["S", "2b", "1/3", "2/3", 0.6478]]}}, "notes_on_the_results": {"notes": ["Through its 3 C and 3 S, Sc shares a face with 1 Zr, edges with 6 Sc and 3 Zr, and corners with 9 Zr. Through its 3 C and 3 S, Zr shares a face with 1 Sc, edges with 3 Sc and 6 Zr, and corners with 9 Sc.", "The formation energy is relative to hcp Sc (ferromagnetic in r²SCAN, unlike the real metal; the moments lower that metal by about 40 meV per Sc atom), ω-Zr (lower in r²SCAN than its usual form), graphite and orthorhombic S₈.", "No lower state came from starting with parallel or opposed spins."]}, "run_times": {"relaxation_and_ground_state": ["The learned potential PET-MAD, first guess at the structure, which DFT may not use (8 atoms): 12 s on 4 vCPUs (AMD EPYC).", "r²SCAN single point, 8 runs (8 atoms): from 5 s (300 k-points, light settings) to 19 s (98 k-points, spin-polarised) on 4 vCPUs, summing to 82 s.", "r²SCAN single point, 3 runs (16 atoms, spin-polarised, light settings): from 7 s (200 k-points) to 12 s (150 k-points) on 16 vCPUs, summing to 27 s.", "r²SCAN relaxation (8 atoms, 363 k-points, 5 steps): 14 s on 4 vCPUs (Intel Xeon).", "r²SCAN relaxation (8 atoms, 784 k-points, 5 steps): 18 s on 16 vCPUs (Intel Xeon).", "r²SCAN single point with band energies (8 atoms, 576 k-points, bands at 180 k-points): 34 s on 4 vCPUs (Intel Xeon).", "Together these used 21 vCPU-minutes."]}}